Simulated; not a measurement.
{"formula": "BaSrO2", "space_group": "R-3m", "property": "point defect", "of": {"defect": "Fe on Sr's site"}, "method": {"name": "r²SCAN supercell at one k-point, searched from several starting structures in PBEsol, relaxed in VASP, given its energies by single points in our DFT code, corrected for its size, and set against HSE06's band edges", "program": "VASP 6.6.1 for the supercells' structures, with our DFT code for their energies, our DFT code for the band edges and the permittivity, and pydefect 0.10.1 for the correction", "known_error": "Twenty-nine levels of Ti to Cu, nearly all in tetrahedral semiconductors, were 0.2 eV from measured ones on average, but both in gaps of over 3.5 eV were 0.8 too high; formation energies were 0.5 eV off for Schottky and Frenkel pairs, nearly all in halides, and a like calculation of neutral oxygen vacancies was 0.8 eV off. All those tests but the oxygen vacancies' had VASP's energies for the supercells, and not our DFT code's. The cells weren't relaxed again in our DFT code, which would usually change the energies only slightly. A capture's relaxation and emission peak are more sensitive to that."}, "notes": ["Charges from +4 to −2 were calculated, in a supercell of 48 atoms whose images lie 10.0 Å apart. There, at one mean-value k-point, away from Γ, VASP relaxed 41 defect structures with PBEsol, and then, with r²SCAN, the best at each charge that the defect held. A relaxation stops, often at its first step in the second functional, once it is predicted to gain under 4 meV more in the first or 8 meV in the second, and that gain is counted. One that runs out of steps may have up to 50 meV left. The size correction (after Kumagai and Oba) uses a static permittivity of 28 to 29 by axis.", "The remaining notes are on the crystal's structure and ground state.", "The gap in r²SCAN is typically 20 to 30% too narrow, by our tests."], "caution": "The crystal's structure or ground state is in some doubt; see the notes after the results.", "values": {"host_band_gap_eV": 4.0, "stable_charges": [4, 3, 2, 1, 0], "transition_levels": [{"charges": "+4/+3", "above_valence_band_eV": 0.19, "below_conduction_band_eV": 3.81}, {"charges": "+3/+2", "above_valence_band_eV": 0.58, "below_conduction_band_eV": 3.42}, {"charges": "+2/+1", "above_valence_band_eV": 1.43, "below_conduction_band_eV": 2.57}, {"charges": "+1/0", "above_valence_band_eV": 2.64, "below_conduction_band_eV": 1.36}], "formation_energy_with_fermi_level_at_valence_band_top_eV": {"+4": -3.11, "+3": -2.91, "+2": -2.33, "+1": -0.9, "0": 1.73, "-1": 5.75, "-2": 9.88}, "formation_energy_with_fermi_level_in_mid_gap_eV": 1.1, "growth_for_these_energies": {"favours_the_defect": "most", "chemical_potentials_from_elements_at_0_K_eV": {"Fe": 0.0, "Sr": -2.37}, "in_equilibrium_with": ["the phases into which the crystal would decompose, in its place", "solid BaO from the Materials Project", "solid SrO from the Materials Project", "solid Ba₃FeO₄ (structure by analogy)"]}, "unpaired_electrons": {"+4": null, "+3": null, "+2": 4, "+1": 5, "0": 4}, "capture_of_a_carrier": {"charge_before": 2, "captures": "electron", "zero_phonon_line_eV": 2.57, "relaxation_energy_eV": 1.24, "mean_phonon_energy_meV": 70, "huang_rhys_factor": 17.7, "classical_barrier_to_nonradiative_capture_eV": 0.36, "emission_peak_if_radiative_eV": 1.33, "emission_width_at_300_K_eV": 0.74}}, "structure": {"cell": {"a": 3.775, "c": 18.621}, "sites": [["Ba", "3a", 0, 0, 0], ["Sr", "3b", 0, 0, 0.5], ["O", "6c", 0, 0, 0.2448]], "relaxed_in": "r²SCAN", "starting_structure": "a calculated one from the Materials Project"}, "ground_state": {"method": "r²SCAN", "program": "our DFT code", "energy_above_hull_meV_per_atom": 23, "magnetic_order": "none"}, "notes_on_the_results": {"notes": ["Aligned by the mean electrostatic potential, HSE06's valence-band top lies 0.74 eV below r²SCAN's, and its conduction-band bottom 0.32 eV above r²SCAN's, whose gap is 2.94 eV with the supercell's settings. Unless it is said below, a deep level stays put while those edges move, so its depth changes by that edge's shift.", "The formation energies and levels are from single points in our DFT code with r²SCAN, at the same k-point, on the structures that VASP relaxed: the perfect cell's and the defect's at charges of +4, +3, +2, +1, 0, −1 and −2. The elements' energies are our DFT code's too, as the chemical potentials are. The structures, the spins, the orbitals that decide which states count and the relaxation that follows a capture are VASP's. So are r²SCAN's own gap and band edges above, and the energy by which the perfect crystal traps a carrier, which therefore compares only roughly with the energies here.", "No negative state was found to be stable in the gap (though the crossing (0/−1) lies only 0.02 eV inside the conduction band).", "At a charge of 0, with four unpaired electrons and 90% of the atoms' spin on one Fe, it has 3 O at 1.92 Å, where Sr had 6 O at 2.62 Å (of which 3 O are now 3.60 to 3.66 Å away), and lies 1.1 Å off the site. At a charge of +1, with five unpaired electrons and 84% of the atoms' spin on one Fe, it has 4 O at 1.96 Å, where Sr had 6 O at 2.62 Å (of which 2 O are now 3.47 Å away), and lies 0.7 Å off the site, and 2 O atoms have moved 0.8 Å towards the defect's site. At a charge of +2, with four unpaired electrons and 85% of the atoms' spin on one Fe, it has 4 O at 1.81 to 1.86 Å, where Sr had 6 O at 2.62 Å (of which 2 O are now 3.48 Å away), and lies 0.7 Å off the site, and 2 O atoms have moved 0.9 Å towards the defect's site. At a charge of +3, with three unpaired electrons and 75% of the atoms' spin on one Fe, it has 4 O at 1.79 Å, where Sr had 6 O at 2.62 Å (of which 2 O are now 3.38 Å away), and lies 0.6 Å off the site, and 2 O atoms have moved 0.9 Å towards the defect's site. At a charge of +4, with four unpaired electrons and 72% of the atoms' spin on one Fe, it has 6 O at 1.92 to 1.97 Å, where Sr had 6 O at 2.62 Å, and 6 O atoms have moved 0.7 Å towards the defect's site.", "These energies put the crystal 23 meV per atom above its competing phases of other formulas, which is within the functional's error, so it is taken as level with them, which narrows the chemical potentials' range or fixes them.", "At a charge of +2 the defect can capture an electron from the conduction-band bottom, which frees 2.57 eV. The atoms then move, and give 1.24 eV to phonons, so the emission peaks at 1.33 eV. Of that relaxation, 0.47 eV is the correction for the cell's size, mostly for the ions' polarisation beyond it. The motion and its forces are only those within the cell. By the forces that set off that motion, the phonons' mean energy is 70 meV, and so the Huang–Rhys factor is 18. That makes the band 0.69 eV wide at half its height in the cold, and 0.74 eV at 300 K. The two states' parabolas cross 0.36 eV up, which is the classical barrier to capture without light. Any error in HSE06's gap passes into these energies. Stiff modes rule the phonons' mean energy, so the Huang–Rhys factor is a lower bound. This isn't the light of a transition within Fe's own d or f shells, which wasn't calculated. In our tests in GaN, this method's emission peaks were 0.15 to 0.9 eV too low.", "Where Fe has a partly filled d or f shell, its levels are less sure, since r²SCAN misplaces such a shell. The spin isn't settled, since with five unpaired electrons the charge of +3 lies only about 0.01 eV higher than with three. At a charge of +4 a state with two unpaired electrons lay lowest in PBEsol, but had some of its charge in a band. So the one that was kept, with four unpaired electrons, may be an excited state, and that charge more stable than it seems. That near the valence-band top, and at so high a charge, (+4/+3) may not lie in the gap at all, given the error of the correction for the cell's size.", "O₂ is taken as no richer than at 1000 K and 1 bar, and all else is at 0 K. With the Fermi level less than 1.16 eV above the valence-band top its energy is below zero, so it would form until it had pushed the Fermi level back.", "The level (+4/+3) lies inside r²SCAN's own valence band, and would leave the gap if it moved with that edge to HSE06's. The level (+3/+2) lies inside r²SCAN's own valence band, and would leave the gap if it moved with that edge to HSE06's. By this method, the last hole at a charge of +4 and +3 is bound hardly more deeply, if at all, than one that traps itself in the perfect crystal, which gains 0.42 eV with its self-interaction avoided. So it may belong or pass to the host, and those charges may not be stable. An electron that might trap itself beside it wasn't sought. Only the nearest neighbours are listed, so longer bonds may be left out. HSE06 often makes so wide a gap too narrow, by a few tenths of an eV or, in the widest, by over 2 eV, so levels may lie further from one edge or both than is given, and one just inside the true gap may be missed. The edges' error also passes into the formation energies of charged states, and of those with a shallow or localised carrier.", "The remaining notes are on the crystal's structure and ground state.", "Learned potentials relaxed some other structures of this formula and put them higher, and DFT didn't calculate them, so one may still be lower."]}, "run_times": {"this_property": ["Our DFT code, r²SCAN single point, 9 runs: from 3 s (4 atoms, 108 k-points) to 46 s (48 atoms, 1 k-point, spin-polarised, charged cell) on 4 vCPUs (Intel Xeon), summing to 4.5 min.", "Our DFT code, HSE06 single point (4 atoms, 64 k-points): 4 s on 16 vCPUs (AMD EPYC).", "Our DFT code, r²SCAN single point with band energies (4 atoms, 256 k-points, bands at 4 k-points): 4 s on 4 vCPUs (AMD EPYC 9R45).", "Our DFT code, r²SCAN DFPT Γ-point phonons, permittivity and Born charges with their ground state (4 atoms, 108 k-points, further k-points of its own for the field's response): 30 s on 4 vCPUs (Intel Xeon Platinum 8259CL).", "pydefect, finite-size charge corrections, 50 runs: 1 to 3 s each on 4 vCPUs, summing to 1.7 min.", "Its runs, timed or not, include those on the perfect crystal, and any on an element, but not those behind its hull of competing phases."]}}